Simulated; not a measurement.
{"formula": "InGaP2", "space_group": "P-4m2", "property": "point defect", "of": {"defect": "Mg on In's site"}, "method": {"name": "r²SCAN supercell at one k-point, searched from several starting structures in PBEsol, corrected for its size, and set against HSE06's band edges, with the energies of the states that are stable or nearly so from a larger supercell of 96 atoms", "program": "VASP 6.6.1, with our DFT code for the band edges and the permittivity, and pydefect 0.10.1 for the correction", "known_error": "Twenty-four acceptors' levels were 0.26 eV from measured ones on average, and mostly too deep; formation energies were 0.5 eV off for Schottky and Frenkel pairs, nearly all in halides, and a like calculation of neutral oxygen vacancies was 0.8 eV off; those tests had no larger supercell, with which 21 acceptors' error fell from 0.22 to 0.16 eV."}, "notes": ["Charges from +1 to −1 were calculated, in a supercell of 48 atoms whose images lie 10.6 Å apart. There, at one mean-value k-point, away from Γ, VASP relaxed eight defect structures with PBEsol, and then, with r²SCAN, the best at each charge that the defect held. A relaxation stops, often at its first step in the second functional, once it is predicted to gain under 4 meV more in the first or 8 meV in the second, and that gain is counted. One that runs out of steps may have up to 50 meV left. The size correction (after Kumagai and Oba) uses a static permittivity of 12.2 to 12.3 by axis.", "Only the nearest neighbours are listed, so longer bonds may be left out.", "The remaining notes are on the crystal's structure and ground state.", "The gap in r²SCAN is typically 20 to 30% too narrow, by our tests."], "caution": "Some of these results are doubtful; see the notes after them.", "values": {"host_band_gap_eV": 1.75, "stable_charges": [0, -1], "transition_levels": [{"charges": "0/-1", "above_valence_band_eV": 0.04, "below_conduction_band_eV": 1.71, "kind": "shallow acceptor"}], "formation_energy_with_fermi_level_at_valence_band_top_eV": {"0": 1.18, "-1": 1.21}, "formation_energy_with_fermi_level_in_mid_gap_eV": 0.34, "growth_for_these_energies": {"favours_the_defect": "most", "chemical_potentials_from_elements_at_0_K_eV": {"Mg": -1.25, "In": -0.57}, "in_equilibrium_with": ["the phases into which the crystal would decompose, in its place", "solid GaP from the Materials Project", "solid Mg₃P₂ from the Materials Project", "solid MgP₄ from the Materials Project"]}}, "structure": {"cell": {"a": 4.002, "c": 5.718}, "sites": [["In", "1a", 0, 0, 0], ["Ga", "1c", 0.5, 0.5, 0.5], ["P", "2g", 0, 0.5, 0.2714]], "relaxed_in": "r²SCAN", "starting_structure": "an ordered model of a disordered alloy, made by putting other elements into a structure from the Materials Project or the Crystallography Open Database and relaxing it with the learned potential PET-OMat"}, "ground_state": {"method": "r²SCAN", "program": "our DFT code", "energy_above_hull_meV_per_atom": 29, "magnetic_order": "none"}, "notes_on_the_results": {"notes": ["Aligned by the mean electrostatic potential, HSE06's valence-band top lies 0.25 eV below r²SCAN's, and its conduction-band bottom 0.15 eV above r²SCAN's, whose gap is 1.35 eV with the supercell's settings. Unless it is said below, a deep level stays put while those edges move, so its depth changes by that edge's shift.", "With r²SCAN, VASP also relaxed the states that are stable or nearly so in a larger supercell, of 96 atoms whose images lie 14.0 Å apart, and corrected them likewise. That changed their energies by −0.21 eV at 0 and 0.00 eV at −1. The results include those changes, while the structures and any other state's energy are the first cell's. Counting from the valence-band top, the first cell alone gave (0/−1) shallow, about 0.038 eV from the valence-band top by a hydrogen-like model.", "The level (0/−1) is shallow: no deeper state of its hole was found by a search that began in PBEsol, and a hydrogen-like model with a calculated band mass of 0.42 free-electron masses binds it by roughly 0.038 eV.", "At a charge of −1, it has 4 P at 2.50 Å, where In had 4 P at 2.53 Å.", "These energies put the crystal 29 meV per atom above its competing phases of other formulas, which is within the functional's error, so it is taken as level with them, which narrows the chemical potentials' range or fixes them.", "With the Fermi level at the valence-band top, the formation energy is 2.06 eV at a charge of +1. By these runs that charge is never stable, and in a larger cell the defect may not keep it.", "With the Fermi level less than 0.54 eV below the conduction-band bottom its energy is below zero, so it would form until it had pushed the Fermi level back.", "The remaining notes are on the crystal's structure and ground state.", "Another structure of this formula, one from Alexandria in space group I-42d, lies 17 meV per atom below the crystal."]}, "run_times": {"this_property": ["Our DFT code, r²SCAN single point (4 atoms, 96 k-points): 8 s on 4 vCPUs (Intel Xeon Platinum 8488C).", "Our DFT code, HSE06 single point with band energies (4 atoms, 245 k-points, bands at 1 k-point): 27 s on 16 vCPUs (AMD EPYC).", "Our DFT code, r²SCAN single point with band energies (4 atoms, 245 k-points, bands at 4 k-points): 6 s on 4 vCPUs (AMD EPYC).", "Our DFT code, r²SCAN DFPT Γ-point phonons, permittivity and Born charges with their ground state (4 atoms, 256 k-points, 864-point k-mesh for the density and further k-points of its own for the field's response): 58 s on 4 vCPUs (Intel Xeon 6975P-C).", "pydefect, finite-size charge corrections, 8 runs: 2 s each on 4 vCPUs (AMD EPYC), summing to 16 s.", "Its runs, timed or not, include those on the perfect crystal, and any on an element, but not those behind its hull of competing phases."]}}